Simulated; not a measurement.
{"formula": "V3Fe5B2", "space_group": "P4/mbm", "property": "orbital make-up of the electronic states", "method": {"name": "r²SCAN, with Löwdin's projections of the states", "program": "our DFT code", "known_error": "In our tests on 61 crystals, our DFT code and VASP agreed within 0.05 eV on a centre and 1 point on a share nine times in ten, but another choice of orbitals often changes a share by 10 to 60% of itself, and typically moves a centre by 0.1 eV, or by 0.3 for an early metal's d and 0.7 for a metal's p."}, "notes": ["Our DFT code projects the states on free atoms' orbitals, made orthogonal by Löwdin's method, and our own script averages over energy, so counts and shares are approximate.", "A shell's centre is the mean energy of the middle 80% of its filled states, over all its element's atoms, and its marks are the means around their 10% and 90% points. Its count includes its share of the bonds, so a formally empty shell has one too.", "Energies are from the Fermi level, and states are counted down to −12 eV, or −17 for V 3d and B 2p. A shell may have gaps between its marks, so its centre is a mean and needn't be a level. Weight in a distant band can pull a mark far out, and the centre too.", "Densities of states are of both spins, and are converged to about 5%, except beside narrow peaks and in dips. Those at the Fermi level are averaged over about 0.1 eV, so beside a steep edge they take in its tail.", "The rest of the states lies in shells that aren't named, such as most elements' outer s, or in no orbital, as between the atoms. Most metals' empty p shells aren't projected on, so their neighbours' counts and shares take in part of that weight.", "The remaining notes are on the crystal's structure and ground state.", "r²SCAN puts the magnetic metals Cr, Fe and Co too low in energy beside many of their compounds, so one that has been made can seem unstable, most of all where that element is among its competing phases.", "r²SCAN can give a metal moments that are too large, or that the real one lacks, and can choose the wrong order."], "caution": "The crystal's structure or ground state is in some doubt; see the notes after the results.", "values": {"filled_shells": {"V 3d": {"electrons_per_atom": 3.9, "centre_eV": -2.47, "lower_mark_eV": -4.6, "upper_mark_eV": -0.8}, "Fe 3d": {"electrons_per_atom": 6.9, "centre_eV": -2.45, "lower_mark_eV": -4.7, "upper_mark_eV": -0.7}, "B 2p": {"electrons_per_atom": 2.8, "centre_eV": -4.53, "lower_mark_eV": -6.7, "upper_mark_eV": -1.9}}, "states_at_the_fermi_level_per_eV_per_atom": 0.38, "mean_states_per_eV_per_atom_in_ranges_from_the_fermi_level": {"−1.5 to 0 eV": 0.93, "−0.3 to 0 eV": 0.56, "0 to 0.3 eV": 0.44, "0 to 1.5 eV": 1.05}, "shares_at_the_fermi_level_percent": {"Fe 3d": 55, "V 3d": 36, "B 2p": 4, "the rest": 5}, "states_at_the_fermi_level_per_eV_per_atom_of_its_element": {"V 3d": 0.46, "Fe 3d": 0.41, "B 2p": 0.066}}, "structure": {"cell": {"a": 8.363, "c": 2.895}, "sites": [["V", "2a", 0, 0, 0], ["V", "4g", 0.1742, 0.6742, 0], ["Fe", "2c", 0, 0.5, 0.5], ["Fe", "8j", 0.0721, 0.2136, 0.5], ["B", "4g", 0.3778, 0.8778, 0]], "relaxed_in": "r²SCAN", "starting_structure": "a guess, made by putting other elements into a known structure and scaling its cell"}, "ground_state": {"method": "r²SCAN", "program": "our DFT code", "energy_above_hull_meV_per_atom": 249, "magnetic_order": "ferrimagnetic", "kind_of_order_is_decided_in_this_method": false}, "notes_on_the_results": {"notes": ["Within 1.5 eV of the Fermi level the density of states, per eV and atom and averaged over about 0.1 eV, is highest (1.83) at +1.45 eV. Within 1.5 eV of the Fermi level it is lowest (0.36) at +0.05 eV.", "The remaining notes are on the crystal's structure and ground state.", "The magnetic order is undecided, since the lowest states are too close to rank with confidence."]}, "run_times": {"this_property": ["Our DFT code, r²SCAN single point with density of states (20 atoms, 300 k-points, 1,472-point k-mesh for the density of states, spin-polarised): 93 s on 16 vCPUs (AMD EPYC)."]}}